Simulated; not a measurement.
{"formula": "Ti4C2SbS", "space_group": "P-6m2", "property": "electric field gradients and quadrupole couplings", "method": {"name": "r²SCAN", "program": "dft", "known_error": "In our tests on 74 crystals, 83 quadrupole couplings of various elements lay typically 10% from the measured ones, and within 25% four times in five, though small ones can be far off."}, "notes": ["The gradients are for atoms at rest. Vzz is the tensor's principal value of largest size. A coupling is the size of eQVzz/h, for the isotope's tabulated quadrupole moment Q (Stone, IAEA, INDC(NDS)-0833, 2021). A site's number counts its element's sites in the structure's order.", "Spin–orbit coupling is left out, which can move the gradients at and beside Sb. In our tests it moved some heavy elements' by next to nothing, and Bi's in Bi₂Se₃ by over half."], "caution": "Some of these results are doubtful; see the notes after them.", "values": {"sites": {"Ti1": {"Vzz_1e21_V_per_m2": 0.45, "asymmetry": 0.0, "isotope": "49Ti", "quadrupole_coupling_size_MHz": 2.69, "highest_NQR_line_MHz": 0.576}, "Ti2": {"Vzz_1e21_V_per_m2": 2.12, "asymmetry": 0.0, "isotope": "49Ti", "quadrupole_coupling_size_MHz": 12.7, "highest_NQR_line_MHz": 2.71}, "C": {"Vzz_1e21_V_per_m2": 0.27, "asymmetry": 0.0}, "Sb": {"Vzz_1e21_V_per_m2": -25.3, "asymmetry": 0.0, "Vzz_axis": "along c", "isotope": "121Sb", "quadrupole_coupling_size_MHz": 332, "highest_NQR_line_MHz": 99.5}, "S": {"Vzz_1e21_V_per_m2": 1.93, "asymmetry": 0.0, "isotope": "33S", "quadrupole_coupling_size_MHz": 3.23, "highest_NQR_line_MHz": 1.62}}}, "structure": {"cell": {"a": 3.216, "c": 12.224}, "sites": [["Ti", "2g", 0, 0, 0.3616], ["Ti", "2h", "1/3", "2/3", 0.1818], ["C", "2i", "2/3", "1/3", 0.2699], ["Sb", "1a", 0, 0, 0], ["S", "1d", "1/3", "2/3", 0.5]], "relaxed_in": "r²SCAN", "starting_structure": "a calculated one from the Open Quantum Materials Database"}, "ground_state": {"method": "r²SCAN", "program": "dft", "energy_above_hull_meV_per_atom": 8, "magnetic_order": "none"}, "notes_on_the_results": {"notes": ["By Löwdin's projections, Sb's p orbital along the axis of Vzz holds 1.39 electrons, and the two across it 1.11 each on average. These counts move charge from anions to cations, so they compare only between sites with like neighbours, and to about 0.03 electron. In our tests such counts followed large changes of a gradient, but not always those of about 10%.", "At Ti1, Ti2, C and S, a coarser mesh of k-points may change the gradient by up to a quarter, or by 0.04 × 10²¹ V/m² where it is small."]}, "run_times": {"this_property": ["r²SCAN single point with electric field gradients (8 atoms, 4,375 k-points): 16 s on 16 vCPUs (AMD EPYC).", "r²SCAN single point with electric field gradients (8 atoms, 2,400 k-points): 38 s on 4 vCPUs (AMD EPYC).", "r²SCAN single point (8 atoms, 900 k-points): 25 s on 4 vCPUs (AMD EPYC).", "Together these used 8.5 vCPU-minutes."]}}